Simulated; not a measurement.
{"subject": "A step of wet etching: the Ge–Ge bond of Ge(GeH₃)(OH)₂–GeH₃, attacked in water by HF, with 2 further water molecules", "context": "The cluster is a free molecule that stands for one site of germanium, with no lattice to hold it. The etchant is met in dilute HF. Clusters and etchants are crossed systematically, so this needn't be a workable etch, and one step's rate isn't a film's etch rate.", "cluster_smiles": "[OH][Ge:1]([OH])([GeH3])[GeH3:2]", "etchant_smiles": "[FH:3]", "numbered_atoms": "1 is the centre, 2 leaves it, and 3 or an atom like it attacks. Protons on N, O, S and halogens are free to move, so the names are of the starting forms.", "total_charge": 0, "method": {"search": "A learned potential (OrbMol-v2), with a correction for the solvent that we fitted to DFT, searched at random for the complexes, intermediates and saddles, with protons passing directly or by way of the other molecules. It kept only paths on which the named etchant breaks the named bond, though a water may bind the centre too, and which leave the cluster's other bonds whole. So an attack by another of the molecules, on another bond or on a capping group may be faster. Most of that search ran on a quicker network that we taught to copy the potential, which then refined the lowest. All structures are closed shells, so no path by way of radicals, or of the solid's own electrons and holes, was searched.", "structures_and_vibrations": "B3LYP-D4 in PySCF, in a C-PCM continuum of water with SMD's radii (but at least 2 Å for metals), then converged the lowest candidates, followed each saddle downhill to both its ends by relaxations in short steps, and gave the vibrations, by differences of its forces. Its basis is def2-SVP on H to F, and def2-TZVP on heavier atoms without the main groups' f functions, with diffuse functions on N, chalcogens and halogens. Every structure, vibration and energy here is from DFT or beyond. ", "energies": "Final energies are single points by PySCF, in the def2-TZVPD basis with density fitting, in SMD's continuum of water at 25 °C, with SMD18's radii for Br and I and at least 2 Å for each metal. Elements past Kr have def2's scalar-relativistic core potentials, and there is no other relativity, no spin–orbit coupling and no counterpoise correction. The second continuum is C-PCM, with 1.2 times the van der Waals radii (1.32 Å for H, and at least 2.4 Å for metals) and no surface tensions. The values in a vacuum are on the same structures. There most ions with two or more negative charges don't bind their last electrons, which only the basis holds in. CCSD(T) is a composite estimate of its basis limit in a vacuum, with ωB97M-V's solvation energy added: Hartree–Fock in quadruple zeta, MP2's correlation extrapolated from triple and quadruple zeta (both by PySCF), and Psi4's DLPNO-CCSD(T) less its local MP2 in triple zeta, with its normal cut-offs, but for a tight one on pairs and looser ones on triples. The bases are jun-cc-pV(n+d)Z for H, B to F and Al to Cl, cc-pwCVnZ for the d block, and aug-cc-pwCVnZ less its highest diffuse shell for the heavier p block, with core potentials from Cu on. The d block's outer cores and the heavier p block's d shells are correlated, and other cores are frozen. On 14 small reactions of ours, the local approximation was 0.014 eV (0.6% of their mean size) from canonical CCSD(T) on average, and at most 0.04 eV (3%), and bound every complex a little too weakly.", "charges_and_bond_orders": "Charges, Wiberg's bond orders (both in intrinsic atomic orbitals) and frontier levels are ωB97M-V's in SMD. Atoms are numbered by their lines in that point's own structure, and angles are in degrees.", "free_energies": "A free energy adds to each method's energy the zero-point and thermal terms of a rigid rotor and harmonic oscillator, with Grimme's free-rotor entropy for soft modes, at 1 mol/L. Each state is the lowest arrangement that was found for it, with no symmetry number or entropy of conformers, so values are for one bond. Changes of conformer and of hydrogen bonds, the moves of protons away from an intermediate's centre or within the reactants' and products' complexes, and a metal's uptake of water are all taken to be fast.", "barriers_and_rates": "The barrier is the largest rise in free energy along the path, from the separate reactants, their complex, or any intermediate that is reached before that rise's top. B3LYP-D4, with estimated thermal terms, judges which minima off the path are so reached. But where such a minimum seemed deep enough to raise the barrier, and its way in lay within about 30 kJ/mol of that top, ωB97M-V at 25 °C settles it for all methods. Every method's barrier is along the path that is lowest by ωB97M-V, which needn't be its own lowest. Rates are Eyring's, with no tunnelling or recrossing. The continuum is that of pure water at 25 °C at every temperature, which is a rough stand-in for a hot or concentrated bath, and its own entropy is counted in the energy. Bringing molecules together costs a gas's entropy here, so a barrier from the separate reactants probably grows too fast with temperature, by roughly 15 kJ/mol in 100 K, and these rates give no reliable activation energy."}, "known_errors": "These calculations missed their check against measurements, in every method. On 31 measured rates of molecules in water, ωB97M-V's barriers are 13 kJ/mol (17%) off on average, which is over a hundredfold in rate. It orders 49 of 53 clearly different pairs of molecules' rates rightly, but its differences are about as far off as the measured ones are large. Against 19 etch rates of Si, Ge and their compounds, each taken as one site's barrier, it's 27 kJ/mol (30%) off, and orders only 16 of 21 clear pairs rightly, so it doesn't predict selectivities. Its 22 activation energies are 30 kJ/mol (51%) too low on average. No molecule tested an oxidation, fluoride's attack on Si, or any bond of Si or Ge but Si–O, and nothing tested HfO₂, ZrO₂, a low-k film or any III–V compound but AlN. For bonds of Ge, ωB97M-V rightly makes SiGe slower than Si in TMAH, but with a barrier 40 kJ/mol (46%) too high. That of Ge in H₂O₂ is 57 (83%) too high, which wrongly makes it slower than Si there, though it really etches far faster. In our own tests, three new searches in place of the one, with an earlier and less thorough way of following them up, moved 102 barriers by 4 kJ/mol (6%) on average, 13 of them by over 10, and by at most 26. Converging and vibrating the structures again in a triple-zeta basis on every atom moved 21 smaller cases' barriers by 1.2 kJ/mol (1.4%) on average, and by at most 4. The forces leave out the grid's response. Adding it, on a finer grid, moved 34 structures' free energies by 0.3 kJ/mol on average (0.4% of a typical barrier), and by at most 3.", "separate_reactants": {"about": "The zero of every level is the cluster alone at 1 mol/L, and the etchant together with its waters at 1 mol/L, each in the continuum.", "cluster": {"centre": "Ge2", "centre's_charge": 0.92, "centre's_neighbours": [{"atoms": "Ge2–Ge5", "group": "GeH₃, which leaves", "length_ang": 2.448, "bond_order": 0.93, "charge": 0.25}, {"atoms": "Ge2–O1", "group": "OH", "length_ang": 1.833, "bond_order": 0.74, "charge": -0.89, "hydrogen_bonds_accepted": 0, "angle_from_the_leaving_atom": 109}, {"atoms": "Ge2–O3", "group": "OH", "length_ang": 1.833, "bond_order": 0.74, "charge": -0.89, "hydrogen_bonds_accepted": 0, "angle_from_the_leaving_atom": 109}, {"atoms": "Ge2–Ge4", "group": "GeH₃", "length_ang": 2.439, "bond_order": 0.95, "charge": 0.28, "angle_from_the_leaving_atom": 123}], "highest_filled_eV": -9.224, "lowest_empty_eV": 0.907}, "etchant_with_its_waters": {"molecules": "HF + 2 H₂O", "highest_filled_eV": -11.916}}, "mechanism": "direct: no adduct of the new group was found to lie on the path", "lowest_path_found": [{"point": "the reactants' complex", "molecules": "Ge₃H₈O₂ + HF + 2 H₂O", "free_energy_at_25_C_kJ_per_mol": {"ωB97M-V": 17.6, "PBE0-D3(BJ)": 13.4, "r²SCAN-D4": 13.1, "LC-ωPBE-D3(BJ)": 17.8, "ωB97M-V in C-PCM": 16.7}, "energy_without_thermal_terms_by_ωB97M-V_kJ_per_mol": -37.7, "centre": "Ge2", "centre's_charge": 0.89, "centre's_neighbours": [{"atoms": "Ge2–Ge5", "group": "GeH₃, which leaves", "length_ang": 2.442, "bond_order": 0.95, "charge": 0.28}, {"atoms": "Ge2–O1", "group": "OH", "length_ang": 1.842, "bond_order": 0.71, "charge": -0.81, "hydrogen_bonds_accepted": 1, "angle_from_the_leaving_atom": 108}, {"atoms": "Ge2–O3", "group": "OH", "length_ang": 1.841, "bond_order": 0.72, "charge": -0.84, "hydrogen_bonds_accepted": 1, "angle_from_the_leaving_atom": 104}, {"atoms": "Ge2–Ge4", "group": "GeH₃", "length_ang": 2.443, "bond_order": 0.95, "charge": 0.29, "angle_from_the_leaving_atom": 125}]}, {"point": "saddle 1", "what": "Between the two ends of its descents, Ge2–F6 forms, Ge2–Ge5 breaks, H17 moves from F6 to O8 and H20 moves from O8 to O7.", "unstable_mode_per_cm": "42i", "that_mode_mostly_changes": ["Ge2–Ge5"], "free_energy_at_25_C_kJ_per_mol": {"ωB97M-V": 137.7, "PBE0-D3(BJ)": 139.3, "r²SCAN-D4": 127.1, "LC-ωPBE-D3(BJ)": 157.1, "ωB97M-V in C-PCM": 149.8}, "energy_without_thermal_terms_by_ωB97M-V_kJ_per_mol": 87.4, "centre": "Ge2", "centre's_charge": 1.37, "centre's_neighbours": [{"atoms": "Ge2–Ge5", "group": "GeH₃, which leaves", "length_ang": 3.768, "bond_order": 0.05, "charge": -0.4}, {"atoms": "Ge2–O1", "group": "OH", "length_ang": 1.82, "bond_order": 0.7, "charge": -0.81, "hydrogen_bonds_accepted": 1, "angle_from_the_leaving_atom": 62}, {"atoms": "Ge2–O3", "group": "OH", "length_ang": 1.794, "bond_order": 0.77, "charge": -0.87, "hydrogen_bonds_accepted": 0, "angle_from_the_leaving_atom": 91}, {"atoms": "Ge2–Ge4", "group": "GeH₃", "length_ang": 2.444, "bond_order": 0.9, "charge": 0.32, "angle_from_the_leaving_atom": 80}, {"atoms": "Ge2–F6", "group": "F", "length_ang": 1.801, "bond_order": 0.59, "charge": -0.57, "hydrogen_bonds_accepted": 1, "angle_from_the_leaving_atom": 159}], "other_changing_bonds": [{"atoms": "O7–H20", "length_ang": 1.047, "bond_order": 0.61}, {"atoms": "O8–H20", "length_ang": 1.479, "bond_order": 0.22}]}, {"point": "intermediate 1", "what": "an intermediate with the bond broken and a new group on the centre", "molecules": "Ge₂H₅O₂F + GeH₃⁻ + H₃O⁺ + H₂O", "free_energy_at_25_C_kJ_per_mol": {"ωB97M-V": 126.7, "PBE0-D3(BJ)": 125.7, "r²SCAN-D4": 114.4, "LC-ωPBE-D3(BJ)": 143.9, "ωB97M-V in C-PCM": 138.5}, "energy_without_thermal_terms_by_ωB97M-V_kJ_per_mol": 70.7, "centre": "Ge2", "centre's_charge": 1.4, "centre's_neighbours": [{"atoms": "Ge2–Ge5", "group": "GeH₃, which leaves", "length_ang": 4.205, "bond_order": 0, "charge": -0.3}, {"atoms": "Ge2–O1", "group": "OH", "length_ang": 1.815, "bond_order": 0.71, "charge": -0.82, "hydrogen_bonds_accepted": 1, "angle_from_the_leaving_atom": 82}, {"atoms": "Ge2–O3", "group": "OH", "length_ang": 1.795, "bond_order": 0.77, "charge": -0.83, "hydrogen_bonds_accepted": 1, "angle_from_the_leaving_atom": 60}, {"atoms": "Ge2–Ge4", "group": "GeH₃", "length_ang": 2.444, "bond_order": 0.9, "charge": 0.32, "angle_from_the_leaving_atom": 83}, {"atoms": "Ge2–F6", "group": "F", "length_ang": 1.787, "bond_order": 0.61, "charge": -0.59, "hydrogen_bonds_accepted": 0, "angle_from_the_leaving_atom": 158}]}, {"point": "saddle 2", "what": "Between the two ends of its descents, H20 moves from O8 to Ge5.", "unstable_mode_per_cm": "306i", "that_mode_mostly_changes": ["Ge5–H20", "O8–H20"], "free_energy_at_25_C_kJ_per_mol": {"ωB97M-V": 122.7, "PBE0-D3(BJ)": 121.3, "r²SCAN-D4": 108.9, "LC-ωPBE-D3(BJ)": 138.3, "ωB97M-V in C-PCM": 132.6}, "energy_without_thermal_terms_by_ωB97M-V_kJ_per_mol": 71.3, "note": "By ωB97M-V, with the thermal terms, it lies under a neighbouring minimum, and so is no barrier from that side.", "centre": "Ge2", "centre's_charge": 1.4, "centre's_neighbours": [{"atoms": "Ge2–Ge5", "group": "GeH₃, which leaves", "length_ang": 4.186, "bond_order": 0, "charge": -0.24}, {"atoms": "Ge2–O1", "group": "OH", "length_ang": 1.813, "bond_order": 0.72, "charge": -0.83, "hydrogen_bonds_accepted": 1, "angle_from_the_leaving_atom": 83}, {"atoms": "Ge2–O3", "group": "OH", "length_ang": 1.795, "bond_order": 0.77, "charge": -0.83, "hydrogen_bonds_accepted": 1, "angle_from_the_leaving_atom": 60}, {"atoms": "Ge2–Ge4", "group": "GeH₃", "length_ang": 2.444, "bond_order": 0.9, "charge": 0.32, "angle_from_the_leaving_atom": 82}, {"atoms": "Ge2–F6", "group": "F", "length_ang": 1.787, "bond_order": 0.61, "charge": -0.59, "hydrogen_bonds_accepted": 0, "angle_from_the_leaving_atom": 159}], "other_changing_bonds": [{"atoms": "Ge5–H20", "length_ang": 2.001, "bond_order": 0.39}, {"atoms": "O8–H20", "length_ang": 1.126, "bond_order": 0.51}]}, {"point": "the products' complex", "molecules": "Ge₂H₅O₂F + GeH₄ + 2 H₂O", "free_energy_at_25_C_kJ_per_mol": {"ωB97M-V": -5.1, "PBE0-D3(BJ)": 9.3, "r²SCAN-D4": -2.9, "LC-ωPBE-D3(BJ)": 1.7, "ωB97M-V in C-PCM": 1.5}, "energy_without_thermal_terms_by_ωB97M-V_kJ_per_mol": -52.5, "centre": "Ge2", "centre's_charge": 1.38, "centre's_neighbours": [{"atoms": "Ge2–Ge5", "group": "GeH₄, which leaves", "length_ang": 4.154, "bond_order": 0, "charge": 0.39}, {"atoms": "Ge2–O1", "group": "OH", "length_ang": 1.809, "bond_order": 0.73, "charge": -0.83, "hydrogen_bonds_accepted": 1}, {"atoms": "Ge2–O3", "group": "OH", "length_ang": 1.774, "bond_order": 0.84, "charge": -0.89, "hydrogen_bonds_accepted": 0}, {"atoms": "Ge2–Ge4", "group": "GeH₃", "length_ang": 2.441, "bond_order": 0.92, "charge": 0.31}, {"atoms": "Ge2–F6", "group": "F", "length_ang": 1.802, "bond_order": 0.58, "charge": -0.6, "hydrogen_bonds_accepted": 0}]}], "barrier": {"at_25_C_kJ_per_mol": {"ωB97M-V": 137.7, "PBE0-D3(BJ)": 139.3, "r²SCAN-D4": 127.1, "LC-ωPBE-D3(BJ)": 157.1, "ωB97M-V in C-PCM": 149.8}, "range_over_the_methods_kJ_per_mol": 30.0, "that_range_as_percent_of_ωB97M-V's_barrier": 22, "by_ωB97M-V_it_runs": "from the separate reactants to saddle 1", "its_parts_by_ωB97M-V_kJ_per_mol": {"energy_in_a_vacuum": 110.2, "the_continuum": -22.8, "zero_point_energy": 1.2, "thermal_enthalpy": -1.0, "minus_T_times_entropy": 50.1}, "the_same_rise_by_the_structures'_B3LYP-D4_kJ_per_mol": 151.5}, "rates": [{"celsius": 25, "barrier_by_ωB97M-V_kJ_per_mol": 137.7, "log10_of_the_rate_per_second_with_1_mol_per_L_of_etchant": {"ωB97M-V": -11.3, "PBE0-D3(BJ)": -11.6, "r²SCAN-D4": -9.5, "LC-ωPBE-D3(BJ)": -14.7, "ωB97M-V in C-PCM": -13.4}, "log10_of_the_dilute_rate_constant_from_the_separate_reactants_by_ωB97M-V_L_per_mol_s": -11.3}, {"celsius": 80, "barrier_by_ωB97M-V_kJ_per_mol": 147.6, "log10_of_the_rate_per_second_with_1_mol_per_L_of_etchant": {"ωB97M-V": -9.0, "PBE0-D3(BJ)": -9.2, "r²SCAN-D4": -7.4, "LC-ωPBE-D3(BJ)": -11.8, "ωB97M-V in C-PCM": -10.7}}], "other_minima": [{"point": "intermediate 2", "what": "an adduct", "molecules": "Ge₃H₉O₂F + 2 H₂O", "free_energy_at_25_C_kJ_per_mol": {"ωB97M-V": 16.5, "PBE0-D3(BJ)": 23.3, "r²SCAN-D4": 17.9, "LC-ωPBE-D3(BJ)": 23.3, "ωB97M-V in C-PCM": 20.8}, "energy_without_thermal_terms_by_ωB97M-V_kJ_per_mol": -40.8, "centre": "Ge2", "centre's_charge": 0.96, "centre's_neighbours": [{"atoms": "Ge2–Ge5", "group": "GeH₃, which leaves", "length_ang": 2.447, "bond_order": 0.93, "charge": 0.26}, {"atoms": "Ge2–O1", "group": "OH", "length_ang": 1.829, "bond_order": 0.73, "charge": -0.89, "hydrogen_bonds_accepted": 0, "angle_from_the_leaving_atom": 114}, {"atoms": "Ge2–O3", "group": "OH₂", "length_ang": 2.436, "bond_order": 0.19, "charge": -0.76, "hydrogen_bonds_accepted": 0, "angle_from_the_leaving_atom": 88}, {"atoms": "Ge2–Ge4", "group": "GeH₃", "length_ang": 2.447, "bond_order": 0.93, "charge": 0.27, "angle_from_the_leaving_atom": 129}, {"atoms": "Ge2–F6", "group": "F", "length_ang": 1.877, "bond_order": 0.5, "charge": -0.65, "hydrogen_bonds_accepted": 0, "angle_from_the_leaving_atom": 96}]}], "net_reaction": {"about": "That bond's reaction with the neutral reagent, between separate molecules in the continuum with no explicit water, each at 1 mol/L but for water, which is pure. Against eight measured equilibria, ωB97M-V's net reactions are 28 kJ/mol (109%) too favourable for the four in which HF replaces a borate's OH, and 6 (47%) off on average for the rest. Against the NBS tables (Wagman et al., J. Phys. Chem. Ref. Data 11, Suppl. 2, 1982), ωB97M-V in SMD hydrates a lone HF 14 kJ/mol (43%) too weakly, and a water 4 kJ/mol (16%) too strongly, which by itself makes the side with HF too high.", "smiles": "F + [OH][Ge]([OH])([GeH3])[GeH3] >> [GeH4] + [OH][Ge]([OH])([F])[GeH3]", "free_energy_at_25_C_kJ_per_mol": {"ωB97M-V": -57.6, "PBE0-D3(BJ)": -43.6, "r²SCAN-D4": -58.6, "LC-ωPBE-D3(BJ)": -52.6, "CCSD(T)": -48.6, "ωB97M-V in C-PCM": -55.9}, "energy_without_thermal_terms_by_ωB97M-V_kJ_per_mol": -48.8}, "other_saddles_or_held_points": {"about": "These are the structures' own B3LYP-D4 energies, with no thermal terms, above the reactants' complex. None is on the paths above.", "list": [{"between": ["the reactants' complex", "intermediate 2"], "is_a_saddle": true, "energy_kJ_per_mol": 48.4, "changing_bonds_ang": ["Ge–F 2.77", "O–H 1.15", "F–H 1.32", "O–H 1.08", "O–H 1.27"]}, {"between": ["the products' complex", "an intermediate with the bond broken and a new group on the centre"], "is_a_saddle": true, "energy_kJ_per_mol": 143.3, "changing_bonds_ang": ["O–H 1.18", "O–H 1.03", "O–H 1.24"]}, {"between": ["an intermediate with the bond broken and a new group on the centre", "a side reaction's product"], "is_a_saddle": true, "energy_kJ_per_mol": 144.0, "changing_bonds_ang": ["Ge–Ge 3.75"]}, {"between": ["the products' complex", "a side reaction's product"], "is_a_saddle": true, "energy_kJ_per_mol": 149.8, "changing_bonds_ang": ["Ge–Ge 3.54", "O–H 1.02", "Ge–H 2.29"]}]}, "starts_in_the_search": 8141, "series": ["Ge–GeH₃, with OH or GeH₃ on the centre, in which what changes is the number of GeH₃ groups on the centre", "Ge(GeH₃)–GeH₃, with H or OH on the centre, in which what changes is the number of OH groups on the centre", "Ge(GeH₃)–GeH₃, with OH or F on the centre, in which what changes is the number of F groups on the centre", "M(OH)₂ with two M′H₃ groups, one of which leaves, in which what changes is the elements M and M′", "Ge(GeH₃)(OH)₂–GeH₃ with each etchant"], "structures_ang": {"the separate cluster": ["O -1.349 -1.132 1.211", "Ge -0.415 0.057 0.174", "O -1.645 1.314 -0.341", "Ge 1.050 1.229 1.732", "Ge 0.430 -1.097 -1.813", "H -1.805 -1.797 0.670", "H -2.152 1.022 -1.116", "H 0.211 1.858 2.860", "H 2.054 0.228 2.332", "H 1.812 2.332 0.977", "H 1.154 -0.086 -2.721", "H 1.410 -2.206 -1.389", "H -0.755 -1.722 -2.577"], "the reactants' complex": ["O -0.900 -0.953 -0.675", "Ge 0.341 -0.522 0.617", "O 1.659 0.378 -0.301", "Ge 1.197 -2.672 1.398", "Ge -0.635 1.199 2.047", "F -0.491 -2.678 -2.334", "O -1.910 1.321 -1.707", "O 0.599 2.390 -1.821", "H -1.336 -0.142 -1.060", "H -0.654 -1.955 -1.651", "H 2.200 -2.420 2.535", "H 1.895 -3.384 0.225", "H 0.022 -3.522 1.910", "H -0.784 2.499 1.239", "H 0.289 1.436 3.254", "H -2.013 0.718 2.532", "H 0.726 3.219 -1.336", "H -1.050 1.812 -1.750", "H 2.236 -0.218 -0.805", "H 1.049 1.700 -1.272", "H -2.439 1.794 -1.046"], "saddle 1": ["O 0.337 -0.437 0.896", "Ge -0.302 -0.445 -0.808", "O 0.345 1.014 -1.627", "Ge -2.614 -1.155 -1.161", "Ge -2.055 1.694 1.752", "F 0.874 -1.627 -1.488", "O 2.784 0.027 1.171", "O 3.543 -1.107 -0.947", "H -0.290 0.173 1.400", "H 3.938 -0.497 -1.590", "H -3.432 0.134 -1.266", "H -2.629 -1.971 -2.459", "H -2.984 -1.991 0.067", "H -3.581 1.278 1.971", "H -2.369 2.818 0.660", "H -1.997 2.704 2.988", "H 2.670 -1.352 -1.319", "H 3.131 -0.444 1.950", "H -0.293 1.746 -1.621", "H 3.179 -0.422 0.312", "H 1.744 -0.141 1.118"], "intermediate 1": ["O 1.662 0.884 -0.731", "Ge -0.001 1.595 -0.579", "O -0.487 1.111 1.079", "Ge -1.541 1.276 -2.450", "Ge -1.014 -2.398 0.264", "F 0.379 3.312 -0.260", "O 1.409 0.038 2.783", "O 1.935 -1.316 0.654", "H 2.012 0.915 -1.637", "H -1.058 0.315 1.053", "H -0.844 1.873 -3.677", "H -2.825 2.023 -2.078", "H -1.743 -0.237 -2.559", "H -1.748 -2.719 -1.106", "H -1.995 -1.205 0.695", "H -1.734 -3.516 1.134", "H 1.918 -0.526 0.021", "H 0.747 0.576 2.284", "H 2.104 0.661 3.050", "H 0.990 -1.797 0.490", "H 1.833 -0.866 1.570"], "saddle 2": ["O 1.677 0.893 -0.723", "Ge 0.016 1.606 -0.584", "O -0.466 1.151 1.085", "Ge -1.530 1.251 -2.443", "Ge -1.029 -2.358 0.265", "F 0.392 3.330 -0.298", "O 1.408 0.040 2.800", "O 1.898 -1.352 0.650", "H 2.034 0.927 -1.627", "H -1.062 0.375 1.071", "H -0.907 1.957 -3.651", "H -2.863 1.874 -2.018", "H -1.615 -0.267 -2.623", "H -1.696 -2.745 -1.117", "H -2.027 -1.169 0.635", "H -1.714 -3.469 1.161", "H 1.906 -0.563 0.025", "H 0.763 0.586 2.290", "H 2.115 0.650 3.060", "H 0.883 -1.809 0.482", "H 1.817 -0.907 1.560"], "the products' complex": ["O 0.280 0.890 0.809", "Ge 0.611 0.254 -0.852", "O 2.380 0.253 -0.982", "Ge -0.579 1.252 -2.735", "Ge -3.382 -0.389 0.099", "F 0.194 -1.487 -0.653", "O 1.461 -0.584 2.807", "O 3.579 -0.980 1.121", "H 1.664 -0.003 3.555", "H -2.834 0.950 0.628", "H 0.446 2.109 -3.488", "H -1.102 0.096 -3.593", "H -1.712 2.097 -2.145", "H -2.865 -0.619 -1.330", "H -4.920 -0.338 0.092", "H -2.907 -1.533 1.011", "H 3.678 -1.932 0.969", "H -0.661 1.092 0.948", "H 0.974 -0.015 2.163", "H 2.864 -0.900 1.802", "H 2.832 -0.210 -0.224"], "intermediate 2": ["O -0.578 -2.343 -1.917", "Ge -0.366 -1.416 -0.355", "O 0.200 0.288 -2.002", "Ge 1.962 -1.202 0.369", "Ge -2.308 -0.058 0.255", "F -0.794 -2.888 0.728", "O 0.428 1.858 2.105", "O 0.674 2.523 -0.563", "H -0.881 -3.241 -1.706", "H 0.607 2.283 0.393", "H 2.676 -2.537 0.081", "H 2.690 -0.055 -0.350", "H 1.975 -0.945 1.889", "H -2.331 1.286 -0.491", "H -2.270 0.200 1.775", "H -3.580 -0.862 -0.082", "H 1.582 2.844 -0.678", "H 0.980 1.092 2.331", "H -0.567 0.476 -2.564", "H 0.378 1.134 -1.508", "H -0.478 1.563 2.290"]}, "run_times": ["search by a learned potential (OrbMol-v2) plus a model of solvation, 3 runs (8 to 21 atoms): 85 to 1,310 s each on 16 vCPUs (AMD EPYC, Intel Xeon).", "convergence of saddles, with the descents to their ends, by B3LYP-D4 in C-PCM water, in PySCF, 11 runs (21 atoms): 57 to 2,453 s each on 8 vCPUs (AMD EPYC, Intel Xeon).", "relaxation of the lowest candidates by B3LYP-D4 in C-PCM water, in PySCF, 4 runs (21 atoms): 76 to 500 s each on 8 vCPUs (AMD EPYC, Intel Xeon).", "vibrations by B3LYP-D4 in C-PCM water, in PySCF, 7 runs (13 to 21 atoms): 180 to 700 s each on 16 vCPUs (AMD EPYC, Intel Xeon).", "def2-TZVPD single points in PySCF, in four functionals in SMD water, and in ωB97M-V also in C-PCM and a vacuum, 12 runs (2 to 21 atoms): 11 to 753 s each on 4 vCPUs (AMD EPYC).", "relaxation of the lowest candidates by B3LYP-D4 in C-PCM water, in PySCF, 5 runs (2 to 13 atoms): 12 to 264 s each on 4 vCPUs (AMD EPYC).", "vibrations by B3LYP-D4 in C-PCM water, in PySCF, 4 runs (2 to 10 atoms): 7 to 180 s each on 4 vCPUs (AMD EPYC).", "search by a learned potential (OrbMol-v2) plus a model of solvation, 3 runs (2 to 10 atoms): 11 to 206 s each on 4 vCPUs (AMD EPYC)."]}